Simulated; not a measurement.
{"formula": "SrAl2S4", "space_group": "Fddd", "property": "point defect", "of": {"defect": "Al on S's site", "site": ["S", "32h", 0.0009, 0.2503, 0.6693]}, "method": {"name": "r²SCAN supercell at one k-point, searched from several starting structures in PBEsol, corrected for its size, and set against HSE06's band edges", "program": "VASP 6.6.1, with our DFT code for the band edges and the permittivity, and pydefect 0.10.1 for the correction", "known_error": "This sort of defect wasn't checked systematically, but donors' levels deeper than 0.1 eV were 0.4 eV from measured ones on average, and anion vacancies' 0.6 eV; formation energies were 0.5 eV off for Schottky and Frenkel pairs, nearly all in halides, and a like calculation of neutral oxygen vacancies was 0.8 eV off."}, "notes": ["The remaining notes are on the crystal's structure and ground state.", "The gap in r²SCAN is typically 20 to 30% too narrow, by our tests."], "caution": "Some of these results are doubtful; see the notes after them.", "values": {"host_band_gap_eV": 4.81, "stable_charges": [3, 1, 0, -2, -3], "further_charges_may_be_stable": true, "transition_levels": [{"charges": "+3/+1", "above_valence_band_eV": 1.9, "below_conduction_band_eV": 2.91}, {"charges": "+1/0", "above_valence_band_eV": 2.5, "below_conduction_band_eV": 2.31}, {"charges": "0/-2", "above_valence_band_eV": 3.72, "below_conduction_band_eV": 1.1}, {"charges": "-2/-3", "above_valence_band_eV": 4.75, "below_conduction_band_eV": 0.06}], "formation_energy_with_fermi_level_at_valence_band_top_eV": {"+3": -2.77, "+2": -0.82, "+1": 1.03, "0": 3.53, "-1": 7.26, "-2": 10.97, "-3": 15.72}, "formation_energy_with_fermi_level_in_mid_gap_eV": 3.44, "growth_for_these_energies": {"favours_the_defect": "most", "chemical_potentials_from_elements_at_0_K_eV": {"Al": 0.0, "S": -2.33}, "in_equilibrium_with": ["elemental Al", "solid SrS from the Materials Project"]}, "opposite_growth": {"chemical_potentials_from_elements_at_0_K_eV": {"Al": -3.49, "S": 0.0}, "in_equilibrium_with": ["elemental S", "solid SrS from the Materials Project"], "adds_to_formation_energy_eV": 5.82}, "unpaired_electrons": {"+3": 0, "+1": 0, "0": 1, "-2": 1, "-3": 0}, "capture_of_a_carrier": {"charge_before": 0, "captures": "hole", "zero_phonon_line_eV": 2.5, "relaxation_energy_eV": 0.57, "mean_phonon_energy_meV": 35, "huang_rhys_factor": null, "classical_barrier_to_nonradiative_capture_eV": 1.63, "emission_peak_if_radiative_eV": 1.93, "emission_width_at_300_K_eV": 0.43}}, "structure": {"origin_choice": 2, "cell": {"a": 12.174, "b": 20.55, "c": 21.04}, "sites": [["Sr", "8a", 0.125, 0.125, 0.125], ["Sr", "8b", 0.125, 0.125, 0.625], ["Sr", "16g", 0.125, 0.125, 0.3736], ["Al", "32h", 0.084, 0.303, 0.2499], ["Al", "32h", 0.1219, 0.2627, 0.7504], ["S", "32h", 0.0007, 0, 0.9189], ["S", "32h", 0.0009, 0.2503, 0.6693], ["S", "32h", 0.0097, 0.3459, 0.4992], ["S", "32h", 0.014, 0.0747, 0.7507]], "relaxed_in": "r²SCAN", "starting_structure": "a calculated one from the Materials Project"}, "ground_state": {"method": "r²SCAN", "program": "our DFT code", "energy_above_hull_meV_per_atom": 0, "magnetic_order": "none"}, "notes_on_the_results": {"notes": ["Charges from +3 to −3 were calculated, in a supercell of 56 atoms whose images lie 11.9 Å apart. There, at one mean-value k-point, away from Γ, VASP relaxed 25 defect structures with PBEsol, and then, with r²SCAN, the best at each charge that the defect held. A relaxation stops, often at its first step in the second functional, once it is predicted to gain under 4 meV more in the first or 8 meV in the second, and that gain is counted. One that runs out of steps may have up to 50 meV left. The size correction (after Kumagai and Oba) uses a static permittivity of 7.4 to 8.2 by axis. Of three sites it is on the one that is lowest at a charge of −3, by 0.02 and 0.18 eV in PBEsol. Its other charges were started only there, and on another site its levels may differ. Of the four sites that S has, only three were calculated.", "Aligned by the mean electrostatic potential, HSE06's valence-band top lies 0.44 eV below r²SCAN's, and its conduction-band bottom 0.21 eV above r²SCAN's, whose gap is 4.16 eV with the supercell's settings. Unless it is said below, a deep level stays put while those edges move, so its depth changes by that edge's shift.", "The level (+3/+1) takes more than one electron at once, but there the charge +2 lies 0.05 eV higher, so near that a negative U isn't shown. The level (0/−2) takes more than one electron at once, but there the charge −1 lies 0.01 eV higher, so near that a negative U isn't shown.", "At a charge of −3, it has 3 Al at 2.43 to 2.59 Å and 2 Sr at 3.07 to 3.10 Å, where S had 2 Al at 2.27 Å and 2 Sr at 3.13 Å, and lies 0.6 Å off the site. At a charge of −2, with one unpaired electron and 57% of the atoms' spin on one Al and one Sr, it has 3 Al at 2.49 to 2.69 Å and 2 Sr at 3.13 to 3.17 Å, where S had 2 Al at 2.27 Å and 2 Sr at 3.13 Å, and lies 0.6 Å off the site. At a charge of 0, with one unpaired electron and 49% of the atoms' spin on one Al, it has 1 S at 2.43 Å, 2 Al at 2.52 to 2.55 Å and 2 Sr at 3.23 to 3.26 Å, where S had 2 Al at 2.27 Å and 2 Sr at 3.13 Å, and lies 0.6 Å off the site, and one S atom has moved 0.9 Å towards the defect's site. At a charge of +1, it has 2 S at 2.44 to 2.59 Å, 2 Al at 2.62 to 2.66 Å and 1 Sr at 3.27 Å, where S had 2 Al at 2.27 Å and 2 Sr at 3.13 Å (of which 1 Sr is now 3.42 Å away), and lies 0.8 Å off the site, and 2 S atoms have moved 0.9 Å towards the defect's site. At a charge of +3, it has 3 S at 2.34 to 2.56 Å, 1 Al at 2.85 Å and 1 Sr at 3.23 Å, where S had 2 Al at 2.27 Å and 2 Sr at 3.13 Å (of which 1 Sr is now 3.66 Å away and 1 Al is now 5.00 Å away), and lies 1.7 Å off the site, and one Al atom has moved 1.1 Å away from the defect's site.", "At a charge of 0 the defect can capture a hole from the valence-band top, which frees 2.50 eV. The atoms then move, by 8.2 amu^½ Å in mass-weighted distance, and give 0.57 eV to phonons, so the emission peaks at 1.93 eV. Of that relaxation, 0.20 eV is the correction for the cell's size, mostly for the ions' polarisation beyond it. The motion and its forces are only those within the cell. By the forces that set off that motion, the phonons' mean energy is 35 meV, and so the Huang–Rhys factor is 16. That makes the band 0.33 eV wide at half its height in the cold, and 0.43 eV at 300 K. The two states' parabolas cross 1.6 eV up, which is the classical barrier to capture without light. Any error in HSE06's gap passes into these energies. Stiff modes rule the phonons' mean energy, and far softer ones the atoms' motion, so that Huang–Rhys factor can't be trusted. The hole is taken from its band's edge, though by this method it first traps itself in this crystal, by 0.33 eV, which would lower the zero-phonon line by as much. In our tests in GaN, this method's emission peaks were 0.15 to 0.9 eV too low.", "That near the conduction-band bottom, and at so high a charge, (−2/−3) may not lie in the gap at all, given the error of the correction for the cell's size.", "With the Fermi level less than 0.92 eV above the valence-band top its energy is below zero, so it would form until it had pushed the Fermi level back.", "The size correction reaches 1.8 eV, so the energy at a charge of +3 and −3 is less sure. The level (−2/−3) lies inside r²SCAN's own conduction band, and would leave the gap if it moved with that edge to HSE06's. No charge more positive than +3 was calculated, though it may reach one, so a level may be missing, and the formation energy too high. Only the nearest neighbours are listed, so longer bonds may be left out. HSE06 often makes so wide a gap too narrow, by a few tenths of an eV or, in the widest, by over 2 eV, so levels may lie further from one edge or both than is given, and one just inside the true gap may be missed. The edges' error also passes into the formation energies of charged states, and of those with a shallow or localised carrier."]}, "run_times": {"this_property": ["Our DFT code, r²SCAN single point (56 atoms, 2×2×2 k-mesh): 31 s on 4 vCPUs (AMD EPYC).", "Our DFT code, HSE06 single point with band energies (56 atoms, 4 k-points, bands at 1 k-point): 3.6 min on 32 vCPUs (AMD EPYC).", "Our DFT code, r²SCAN single point with band energies (56 atoms, 3×3×3 k-mesh, bands at 4 k-points): 23 s on 16 vCPUs (AMD EPYC).", "Our DFT code, r²SCAN DFPT Γ-point phonons, permittivity and Born charges with their ground state (56 atoms, 2×2×2 k-mesh, further k-points of its own for the field's response): 3.5 min on 16 vCPUs (AMD EPYC).", "pydefect, finite-size charge corrections, 30 runs: 2 s each on 4 vCPUs (Intel Xeon), summing to 60 s.", "Its runs, timed or not, include those on the perfect crystal, and any on an element, but not those behind its hull of competing phases."]}}